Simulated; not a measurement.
{"formula": "MgNi3B2", "space_group": "P6_422", "property": "electric field gradients and quadrupole couplings", "method": {"name": "r²SCAN", "program": "our DFT code", "known_error": "In our tests on 74 crystals, 83 quadrupole couplings of various elements lay typically 10% from the measured ones, and within 25% four times in five, though small ones can be far off."}, "notes": ["The gradients are for atoms at rest. Vzz is the tensor's principal value of largest size. A coupling is the size of eQVzz/h, for the isotope's tabulated quadrupole moment Q (Stone, IAEA, INDC(NDS)-0833, 2021). A site's number counts its element's sites in the structure's order."], "caution": "Some of these results are doubtful; see the notes after them.", "values": {"sites": {"Mg": {"Vzz_1e21_V_per_m2": -1.24, "asymmetry": 0.31, "isotope": "25Mg", "quadrupole_coupling_size_MHz": 5.98, "highest_NQR_line_MHz": 1.76}, "Ni1": {"Vzz_1e21_V_per_m2": 0.63, "asymmetry": 0.68, "isotope": "61Ni", "quadrupole_coupling_size_MHz": 2.48, "highest_NQR_line_MHz": 1.34}, "Ni2": {"Vzz_1e21_V_per_m2": 2.4, "asymmetry": 0.9, "isotope": "61Ni", "quadrupole_coupling_size_MHz": 9.4, "highest_NQR_line_MHz": 5.29}, "B": {"Vzz_1e21_V_per_m2": 0.64, "asymmetry": 0.86, "Vzz_axis": "at 90° to its shortest bond (to B)", "isotope": "11B", "quadrupole_coupling_size_MHz": 0.631, "highest_NQR_line_MHz": 0.352}}}, "structure": {"cell": {"a": 4.843, "c": 8.693}, "sites": [["Mg", "3a", 0, 0, 0], ["Ni", "3d", 0.5, 0, 0.5], ["Ni", "6f", 0.5, 0, 0.2076], ["B", "6i", 0.3868, 0.7736, 0]], "relaxed_in": "r²SCAN", "starting_structure": "a calculated one from the Materials Project"}, "ground_state": {"method": "r²SCAN", "program": "our DFT code", "energy_above_hull_meV_per_atom": 0, "magnetic_order": "none"}, "notes_on_the_results": {"notes": ["By Löwdin's projections, B's p orbital along the axis of Vzz holds 0.99 electrons, and the two across it 0.99 each on average. These counts move charge from anions to cations, so they compare only between sites with like neighbours, and to about 0.03 electron. In our tests an imbalance of under 0.2 electron followed the gradient poorly.", "The gradient at Ni1 and Ni2 is less sure than the known error says. In our repeats of gradients over 0.3 × 10²¹ V/m² that passed our other checks, our DFT code's and VASP's sizes differed by over a quarter at 17 of 48 sites of Ni and 12 of 44 of Ir, against 4% of all others.", "At Mg, Ni1 and Ni2, a coarser mesh of k-points may change the gradient by up to a quarter, or by 0.04 × 10²¹ V/m² where it is small.", "Where the asymmetry is near 1, Vzz's sign and axis say little."]}, "run_times": {"this_property": ["Our DFT code, r²SCAN single point with electric field gradients (18 atoms, 1,352 k-points): 21 s on 16 vCPUs (AMD EPYC).", "Our DFT code, r²SCAN single point with electric field gradients (18 atoms, 600 k-points): 38 s on 4 vCPUs (AMD EPYC).", "Our DFT code, r²SCAN single point (18 atoms, 600 k-points): 48 s on 4 vCPUs (AMD EPYC).", "Together these used 11 vCPU-minutes."]}}